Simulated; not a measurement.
{"material": "amorphous SiO₂/largely crystalline HfO₂ with an oxide layer of 50% Be and 50% Mg", "family": "dipole layers between amorphous silica and largely crystalline hafnia", "design": {"dopant": "Mg", "codopant": "Be", "share": 50}, "added_cations_1e14_per_cm2": {"Be": 3.63, "Mg": 3.63}, "method": "Learned potentials made this structure. NEP89 quenched the two films, and PET-MAD relaxed them, and then, with every mass set to 25 u, melted the middle of the stack at 5000 K, held it at 3200 K for 4.5 ps, cooled it to 1400 K in 9 ps and then to 100 K, and relaxed it. r²SCAN at 500 eV (PAW, Γ point, dipole correction) then relaxed it for up to 12 steps, towards 0.12 eV/Å. Atoms tagged 0 stayed where the potentials put them, and those tagged 2 moved as one body. The undoped stacks' and crystalline oxides' values were calculated beforehand in the DFT code, with the same PAW files. A threshold shift is the vacuum step of a blank, which is the same stack with a layer of HfO₂, less this stack's.", "check_against_measurements": "This method missed its check: for six elements, differences between mean shifts were 0.32 V off, where 0.25 was allowed and predicting no change gives 0.44. That supports a large change's direction, and not its size. The other quantities are unchecked. No measured shift was compared for Be.", "limits": "There is no silicon channel, gate metal or fixed charge, and the layer was put at the interface by hand. The potentials have no explicit long-range electrostatics. PET-MAD's energies favour large dipoles more than r²SCAN's do, so it probably exaggerates differences between layers. The slab's free faces can set its gap. The melt's height is fixed by an assumed volume for each oxide, which the added thickness mostly repeats.", "note": "This is one small glass. Its step scatters from glass to glass by 0.6 to 1.2 V, depending on the layer, so only the mean of many is a prediction. A state's shares are as the DFT code divides it among the atoms, and another division would give other shares.", "zero_of_the_shifts": "The blank only adds HfO₂ to HfO₂, which should shift nothing, yet its vacuum step lies 0.26 ± 0.05 V from that of the stack with no layer, for an unknown cause. So the zero of these shifts is unsure by about that much, and those from the blank were mostly more negative than the measured ones. This layer's mean shift is negative from the blank and positive from the stack with no layer, so the calculation doesn't show which way it moves a threshold.", "threshold_shift_of_all_cells_V": {"mean": -0.134, "standard_error": 0.073, "cells": 125, "mean_from_the_stack_with_no_layer": 0.137}, "r2SCAN": {"vacuum_step_hafnia_less_silica_eV": -0.222, "slab_gap_eV": 4.256, "highest_filled_state_shares": {"O": 0.95, "Si": 0.0, "Hf": 0.05, "Mg": 0.0, "Be": 0.0}, "lowest_empty_state_shares": {"O": 0.6, "Si": 0.15, "Hf": 0.19, "Mg": 0.04, "Be": 0.02}, "threshold_shift_V": -1.6, "largest_force_left_eV_per_angstrom": 0.092, "dopants": {"Be": {"effective_coordination_number": 2.97, "oxygen_bond_angstrom": 1.545, "share_of_its_oxygens_on_Si": 0.67, "share_of_its_oxygens_on_Hf": 0.42}, "Mg": {"effective_coordination_number": 4.2, "oxygen_bond_angstrom": 2.022, "share_of_its_oxygens_on_Si": 0.38, "share_of_its_oxygens_on_Hf": 0.62}}, "Si_O_Si_bridges": 41, "oxygens_on_one_Si": 14, "O_O_bonds": 0}, "structure_from_the_learned_potentials": {"cell_angstrom": [10.5, 10.5, 28.0], "elements": "O O Si O O O O O O Si Si Si Si O O Si O Si O O O Si Si O O Si O O Si O O O O Si O Si Si O O Si O O O O O O O O Si O O O Si O O O O Si Si Si Si O Si Si O O O O O Si O O Hf O O Hf O Hf Hf O O O Hf Hf O O Hf O Hf O Hf O O O Hf O Hf O O O O O Hf O O O O O O O O O O O O O O O O Hf O O Hf Hf O O O Hf O O Hf Hf O O O Hf O O Hf Hf O Hf Hf Hf O O Mg O Mg Mg O Be O Be O Be Be O Mg O", "tags": "1100100101001000111011101110101010011110011010010110010101100001001110102121212121212111222222121111122122221112111121111112112222112222122121221111111111111111", "positions_angstrom": [[1.276, 4.212, 12.593], [4.366, 8.611, 9.948], [0.344, 5.976, 6.263], [9.718, 9.804, 5.451], [4.084, 2.517, 10.212], [4.152, 6.838, 7.95], [7.251, 0.693, 5.336], [9.687, 6.628, 10.755], [0.529, 8.757, 7.57], [3.034, 9.197, 10.712], [0.458, 9.596, 8.942], [3.5, 6.407, 6.523], [5.893, 5.182, 12.097], [6.832, 5.11, 6.813], [0.654, 3.058, 7.994], [5.507, 4.121, 6.681], [7.126, 0.087, 9.735], [9.203, 8.194, 10.998], [7.821, 5.5, 9.192], [6.113, 8.684, 7.955], [1.457, 2.228, 10.454], [5.361, 3.379, 9.781], [8.174, 6.044, 10.637], [4.323, 5.068, 6.066], [9.312, 8.681, 12.481], [8.168, 9.637, 15.24], [2.95, 2.252, 12.65], [5.189, 3.599, 8.189], [0.346, 2.065, 9.299], [5.562, 2.706, 5.809], [7.549, 5.193, 11.83], [8.28, 10.356, 7.539], [8.0, 10.198, 16.773], [6.818, 10.139, 8.222], [4.544, 0.043, 5.419], [2.932, 1.841, 11.092], [6.708, 0.21, 12.801], [3.065, 8.319, 12.061], [9.645, 9.21, 9.839], [5.759, 1.071, 5.973], [3.595, 9.379, 7.57], [5.605, 6.764, 12.455], [6.778, 2.641, 10.142], [9.48, 6.137, 7.192], [0.797, 2.21, 14.346], [8.721, 3.647, 7.543], [3.735, 7.748, 5.561], [1.678, 9.004, 9.856], [0.486, 8.895, 5.936], [9.312, 1.967, 9.909], [7.564, 7.654, 10.779], [1.92, 6.02, 6.74], [4.563, 8.34, 8.374], [7.942, 0.855, 11.925], [1.916, 9.595, 5.491], [5.314, 4.782, 10.62], [0.292, 7.362, 5.366], [2.123, 8.045, 13.364], [7.828, 1.429, 10.399], [8.717, 0.44, 6.068], [3.476, 9.358, 5.941], [0.119, 4.393, 5.784], [10.071, 3.192, 6.778], [0.829, 5.31, 13.63], [9.642, 1.796, 6.066], [0.574, 0.648, 8.566], [9.671, 9.948, 14.771], [3.177, 0.252, 10.982], [5.503, 1.224, 12.687], [8.234, 5.179, 7.68], [6.127, 9.205, 12.505], [5.866, 0.78, 7.569], [6.617, 6.074, 21.138], [4.583, 6.2, 16.666], [4.868, 7.187, 20.847], [6.322, 7.216, 17.033], [6.615, 4.701, 22.61], [3.031, 4.802, 16.588], [1.369, 3.41, 22.238], [0.015, 8.644, 18.395], [3.118, 4.701, 22.608], [6.187, 2.393, 15.51], [8.368, 8.66, 22.234], [3.202, 1.822, 16.873], [1.37, 9.915, 20.651], [10.014, 0.469, 19.006], [8.237, 5.077, 18.318], [3.962, 3.522, 17.85], [3.116, 6.074, 21.135], [3.117, 9.951, 22.61], [10.118, 0.827, 21.134], [10.118, 4.703, 22.61], [3.118, 2.26, 22.664], [6.618, 7.51, 22.663], [4.811, 2.466, 14.081], [1.369, 4.665, 20.654], [8.821, 6.33, 15.282], [5.057, 0.701, 17.12], [5.147, 8.795, 15.948], [10.37, 7.426, 15.681], [7.27, 5.554, 16.338], [8.366, 4.665, 20.655], [8.368, 3.41, 22.237], [3.112, 0.836, 18.974], [10.118, 2.262, 22.662], [3.117, 7.51, 22.66], [4.868, 1.939, 20.847], [10.118, 7.513, 22.662], [6.824, 0.572, 18.975], [3.461, 3.253, 15.341], [1.552, 3.22, 17.098], [8.366, 9.915, 20.65], [1.602, 0.5, 16.731], [9.995, 5.778, 19.102], [6.37, 8.581, 18.542], [3.788, 0.715, 15.064], [8.367, 7.19, 20.846], [2.114, 6.408, 17.46], [6.489, 5.902, 18.908], [7.213, 1.78, 17.065], [3.159, 8.929, 18.102], [7.146, 3.36, 18.291], [1.353, 10.174, 18.526], [6.617, 0.824, 21.137], [1.498, 5.012, 15.107], [3.162, 7.778, 14.55], [10.117, 9.953, 22.603], [1.369, 8.66, 22.234], [4.867, 9.912, 20.653], [1.369, 1.942, 20.847], [8.452, 9.404, 18.618], [0.072, 3.366, 15.831], [4.869, 4.663, 20.652], [6.618, 2.26, 22.663], [6.618, 9.951, 22.609], [4.868, 8.658, 22.236], [9.697, 5.092, 16.739], [8.367, 1.941, 20.846], [3.117, 0.824, 21.138], [0.219, 6.854, 17.568], [1.367, 7.19, 20.845], [4.858, 9.897, 18.615], [10.117, 6.075, 21.138], [4.869, 3.409, 22.236], [1.236, 9.39, 13.556], [7.616, 8.065, 15.146], [5.033, 8.116, 13.936], [9.025, 2.337, 16.463], [1.07, 0.353, 14.874], [3.338, 7.782, 16.524], [1.124, 6.812, 13.09], [1.631, 2.88, 13.212], [7.165, 0.054, 14.362], [4.782, 10.326, 15.819], [9.722, 5.094, 14.009], [6.318, 7.94, 11.716], [10.208, 9.214, 13.546], [8.411, 7.395, 17.689], [5.428, 4.142, 18.84], [5.43, 4.202, 13.241]]}, "structure_after_r2SCAN": {"cell_angstrom": [10.5, 10.5, 28.0], "elements": "O O Si O O O O O O Si Si Si Si O O Si O Si O O O Si Si O O Si O O Si O O O O Si O Si Si O O Si O O O O O O O O Si O O O Si O O O O Si Si Si Si O Si Si O O O O O Si O O Hf O O Hf O Hf Hf O O O Hf Hf O O Hf O Hf O Hf O O O Hf O Hf O O O O O Hf O O O O O O O O O O O O O O O O Hf O O Hf Hf O O O Hf O O Hf Hf O O O Hf O O Hf Hf O Hf Hf Hf O O Mg O Mg Mg O Be O Be O Be Be O Mg O", "tags": "1100100101001000111011101110101010011110011010010110010101100001001110102121212121212111222222121111122122221112111121111112112222112222122121221111111111111111", "positions_angstrom": [[1.26, 4.54, 12.549], [4.346, 8.667, 9.942], [0.344, 5.976, 6.263], [9.718, 9.804, 5.451], [3.994, 2.766, 10.261], [4.152, 6.838, 7.95], [7.251, 0.693, 5.336], [9.641, 6.736, 10.813], [0.529, 8.757, 7.57], [3.049, 9.357, 10.693], [0.458, 9.596, 8.942], [3.5, 6.407, 6.523], [5.795, 5.427, 12.024], [6.832, 5.11, 6.813], [0.654, 3.058, 7.994], [5.507, 4.121, 6.681], [7.104, 0.144, 9.724], [9.177, 8.305, 11.054], [7.852, 5.575, 9.188], [6.113, 8.684, 7.955], [1.375, 2.293, 10.463], [5.326, 3.511, 9.793], [8.128, 6.177, 10.634], [4.323, 5.068, 6.066], [9.253, 8.806, 12.535], [8.04, 10.054, 15.234], [2.803, 2.422, 12.643], [5.189, 3.599, 8.189], [0.314, 2.069, 9.285], [5.562, 2.706, 5.809], [7.459, 5.372, 11.835], [8.28, 10.356, 7.539], [7.91, 10.667, 16.746], [6.818, 10.139, 8.222], [4.544, 0.043, 5.419], [2.87, 1.993, 11.096], [6.588, 0.482, 12.772], [3.073, 8.643, 12.137], [9.651, 9.263, 9.857], [5.759, 1.071, 5.973], [3.595, 9.379, 7.57], [5.528, 7.012, 12.373], [6.73, 2.738, 10.131], [9.48, 6.137, 7.192], [0.689, 2.624, 14.338], [8.721, 3.647, 7.543], [3.735, 7.748, 5.561], [1.691, 9.061, 9.87], [0.486, 8.895, 5.936], [9.262, 1.995, 9.841], [7.533, 7.805, 10.764], [1.92, 6.02, 6.74], [4.563, 8.34, 8.374], [7.874, 1.024, 11.908], [1.916, 9.595, 5.491], [5.316, 4.978, 10.519], [0.292, 7.362, 5.366], [2.041, 8.378, 13.386], [7.775, 1.52, 10.365], [8.717, 0.44, 6.068], [3.476, 9.358, 5.941], [0.119, 4.393, 5.784], [10.071, 3.192, 6.778], [0.781, 5.648, 13.566], [9.642, 1.796, 6.066], [0.574, 0.648, 8.566], [9.522, 10.359, 14.689], [3.208, 0.428, 10.861], [5.409, 1.522, 12.619], [8.234, 5.179, 7.68], [6.057, 9.46, 12.462], [5.866, 0.78, 7.569], [6.507, 6.667, 21.111], [4.517, 6.643, 16.696], [4.758, 7.78, 20.82], [6.246, 7.717, 17.02], [6.505, 5.294, 22.583], [2.959, 5.264, 16.526], [1.259, 4.003, 22.211], [-0.068, 9.17, 18.311], [3.009, 5.294, 22.582], [6.138, 2.794, 15.438], [8.258, 9.253, 22.207], [3.089, 2.284, 16.836], [1.26, 10.508, 20.625], [9.907, 1.002, 18.972], [8.149, 5.602, 18.317], [3.868, 3.995, 17.805], [3.006, 6.667, 21.109], [3.007, 10.544, 22.583], [10.008, 1.42, 21.107], [10.008, 5.296, 22.584], [3.008, 2.853, 22.638], [6.508, 8.103, 22.636], [4.724, 2.764, 14.065], [1.259, 5.258, 20.628], [8.731, 6.718, 15.201], [4.975, 1.164, 17.077], [5.043, 9.222, 15.906], [10.238, 7.868, 15.573], [7.195, 6.049, 16.337], [8.256, 5.258, 20.628], [8.258, 4.003, 22.211], [3.003, 1.368, 18.926], [10.008, 2.855, 22.635], [3.007, 8.103, 22.634], [4.758, 2.532, 20.821], [10.008, 8.106, 22.635], [6.711, 1.127, 18.946], [3.42, 3.685, 15.296], [1.466, 3.684, 17.045], [8.256, 10.508, 20.623], [1.487, 0.959, 16.68], [9.908, 6.338, 19.073], [6.276, 9.117, 18.51], [3.7, 1.112, 15.041], [8.257, 7.783, 20.82], [1.996, 6.874, 17.382], [6.403, 6.448, 18.894], [7.104, 2.283, 17.078], [3.071, 9.43, 18.099], [7.022, 3.899, 18.256], [1.233, 10.704, 18.505], [6.507, 1.417, 21.111], [1.442, 5.425, 15.046], [3.053, 8.094, 14.587], [10.007, 10.546, 22.577], [1.259, 9.253, 22.207], [4.757, 10.505, 20.626], [1.259, 2.535, 20.82], [8.365, 9.908, 18.607], [-0.039, 3.822, 15.801], [4.759, 5.256, 20.626], [6.508, 2.853, 22.637], [6.508, 10.544, 22.582], [4.758, 9.251, 22.21], [9.615, 5.579, 16.709], [8.257, 2.534, 20.82], [3.007, 1.418, 21.112], [0.109, 7.362, 17.5], [1.257, 7.783, 20.819], [4.755, 10.416, 18.606], [10.007, 6.668, 21.112], [4.759, 4.002, 22.209], [1.134, 9.709, 13.566], [7.521, 8.477, 15.152], [4.893, 8.45, 13.881], [8.921, 2.816, 16.463], [0.902, 0.755, 14.833], [3.266, 8.238, 16.555], [1.072, 7.148, 13.007], [1.554, 3.198, 13.181], [6.986, 0.395, 14.346], [4.705, 10.749, 15.805], [9.677, 5.428, 13.978], [6.278, 8.178, 11.689], [10.104, 9.463, 13.595], [8.323, 7.906, 17.694], [5.302, 4.72, 18.794], [5.246, 4.487, 13.15]]}, "run_times": ["melt and quench of 2 cells with the learned potential PET-MAD, 64 runs (160 atoms): 2,148 to 7,943 s each on 4 vCPUs (AMD EPYC, Intel Xeon).", "r²SCAN relaxation, 126 runs (160 atoms): 101 to 791 s each on 16 vCPUs (AMD EPYC, Intel Xeon).", "HSE06 single point, 4 runs (160 atoms): 426 to 880 s each on 16 vCPUs (AMD EPYC, Intel Xeon)."]}